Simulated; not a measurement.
{"formula": "YFeF5", "space_group": "C2/c", "property": "effective masses", "method": {"name": "r²SCAN+U without spin–orbit coupling or phonons, as the bare bands' conductivity masses, averaged over each edge's carriers at 300 K", "program": "The DFT code and BoltzTraP2 26.3.1"}, "notes": ["A carrier's mass is the harmonic mean over directions.", "The distance to the next band is the least at one k-point, among the states within 0.1 eV of the edge.", "The moments are held in their order, which a real crystal may have lost at 300 K. Another order, even of nearly the same energy, can halve or double a heavy mass.", "Values are capped at 50 mₑ. A heavier mass is only rough, and the interpolation's noise can make it far too light.", "These masses can depend strongly on the U, and with the same U two codes differed by a quarter in one of our tests. Real carriers in such a crystal may hop as small polarons, which are left out.", "Coordinates of k are in the reciprocal axes of the conventional cell.", "The remaining notes are on the crystal's structure and ground state.", "In our tests on five chlorides and bromides, the gap in r²SCAN with a U was up to 1.5 eV too narrow. We have tested no fluoride, whose gap may be several eV too narrow.", "r²SCAN+U can choose the wrong magnetic order, or give one to a crystal that really has none."], "caution": "Some of these results are doubtful; see the notes after them.", "values": {"electron_mass_mₑ": "over 50", "electron_masses_by_direction_mₑ": {"along a": "over 50", "along b": "over 50", "normal to the ab plane": "over 50"}, "electron_density_of_states_mass_mₑ": 25, "effective_density_of_conduction_states_at_300_K_per_cm3": 3.1e+21, "conduction_bottom_at": "Γ", "distance_to_the_next_conduction_band_of_its_spin_eV": 0.11, "hole_mass_mₑ": "over 50", "hole_masses_by_direction_mₑ": {"along c": 25, "along b": "over 50", "normal to the bc plane": "over 50"}, "hole_density_of_states_mass_mₑ": 30, "effective_density_of_valence_states_at_300_K_per_cm3": 4.1e+21, "valence_top_at": "zone-boundary point k = (1, 0, 0)", "distance_to_the_next_valence_band_of_its_spin_eV": 1.81}, "structure": {"cell": {"a": 9.003, "b": 6.804, "c": 7.532, "beta": 114.16}, "sites": [["Y", "4e", 0, 0.4492, 0.25], ["Fe", "4a", 0, 0, 0], ["F", "4e", 0, 0.1238, 0.25], ["F", "8f", 0.0094, 0.3179, 0.9645], ["F", "8f", 0.2394, 0.0263, 0.6256]], "relaxed_in": "r²SCAN+U (U = 2.5 eV on Fe)", "starting_structure": "a calculated one from the Alexandria database"}, "ground_state": {"method": "r²SCAN+U", "program": "dft", "energy_above_hull_meV_per_atom": 62, "magnetic_order": "antiferromagnetic"}, "notes_on_the_results": {"notes": ["Electrons, whose edge lies at Γ: 160 mₑ along a, 240 along b and 670 normal to the ab plane, with a harmonic mean of 250. Their density-of-states mass, with all bands and valleys, is 24.9 mₑ. At the edge's own wavevector, the next band of its spin lies 0.11 eV higher. Among the states within 0.1 eV of the edge, that vertical distance is no smaller.", "The valence band comes within 0.02 eV of its top at Γ too.", "Holes, whose edge lies at the zone-boundary point k = (1, 0, 0): 24.6 mₑ along c, 300 along b and 3500 normal to the bc plane, with a harmonic mean of 68. Their band comes within 0.02 eV of that edge at Γ, where the gap counts as direct. Their density-of-states mass, with all bands and valleys, is 30.0 mₑ. At the edge's own wavevector, the next band of its spin lies 1.93 eV lower. Among the states within 0.1 eV of the edge, that vertical distance falls to about 1.81 eV."], "on_the_method": {"known_error": "We have no test on magnets or on bands as narrow as its electrons' and holes', whose masses depend strongly on the functional and the U, and whose real carriers often hop as small polarons."}}, "run_times": {"this_property": ["r²SCAN+U single point with band energies, 6 runs (14 atoms, 192 k-points, spin-polarised): from 20 s (bands at 1 k-point) to 48 s (bands at 320 k-points) on 16 vCPUs (AMD EPYC), summing to 3.3 min.", "BoltzTraP2, band interpolation and Boltzmann transport (14 atoms, 8 bands, 321 irreducible k-points): 10 s on 4 vCPUs (AMD EPYC).", "Together these used 54 vCPU-minutes."]}}